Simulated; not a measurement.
{"formula": "Bi2CoMnO6", "space_group": "C2/c", "property": "a calculation that gave no result", "of": {"calculation": "magnetocrystalline anisotropy", "settings": {"functional": "r2SCAN", "self-consistent": false}}, "method": {"name": "magnetocrystalline anisotropy, for the crystal as relaxed in r²SCAN+U (U = 2.3 eV on Co and 1.7 eV on Mn)", "program": "dft"}, "notes": ["The remaining notes are on the crystal's structure and ground state.", "In our tests on oxides, the gap in r²SCAN with a U missed measured ones by 0.5 eV on average, and was about as often too wide as too narrow.", "r²SCAN+U can choose the wrong magnetic order, or give one to a crystal that really has none."], "structure": {"cell": {"a": 9.548, "b": 5.445, "c": 9.645, "beta": 107.97}, "sites": [["Bi", "8f", 0.1328, 0.2183, 0.6251], ["Co", "4e", 0, 0.2428, 0.25], ["Mn", "4c", 0.25, 0.25, 0], ["O", "8f", 0.0921, 0.1922, 0.0808], ["O", "8f", 0.1522, 0.0412, 0.8413], ["O", "8f", 0.1617, 0.4628, 0.3879]], "relaxed_in": "r²SCAN+U (U = 2.3 eV on Co and 1.7 eV on Mn)", "starting_structure": "a calculated one from the Materials Project"}, "ground_state": {"method": "r²SCAN+U", "program": "dft", "energy_above_hull_meV_per_atom": 22, "magnetic_order": "ferromagnetic"}, "notes_on_the_results": {"notes": ["The anisotropy is not settled, since the spins' response to spin–orbit coupling comes out unstable. An unstable response may be the method's fault, or the calculated collinear order may be no minimum.", "The remaining notes are on the crystal's structure and ground state.", "The crystal's relaxation began in space group C2 with 20 atoms in the primitive cell, and ended within 0.03 Å of the higher symmetry of space group C2/c."]}, "run_times": {"this_calculation": ["r²SCAN single point with force-theorem magnetic anisotropy, stopped by an error, 3 runs (20 atoms, 50 k-points, spin-polarised): 31 to 77 s each on 16 vCPUs (AMD EPYC), summing to 2.4 min."]}}